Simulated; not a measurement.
{"formula": "BiF3", "space_group": "Pnma", "property": "refractive index and optical absorption", "method": {"name": "r²SCAN by independent particles, moved to HSE06's gap, without excitons, local fields, phonons or spin–orbit coupling", "program": "our DFT code", "known_error": "In our tests on 54 crystals with direct gaps over 1.2 eV, it missed the refractive index measured below the gap by 3% on average, while Abbe numbers were about a quarter too high, and absorption near the edge was often only half the measured."}, "notes": ["If p, d or f levels of Bi form a band edge, spin–orbit coupling mixes them, which can brighten a weak or forbidden transition, though not one that parity forbids, and can shrink the spread between polarisations.", "The onsets share the error of HSE06's gap. In our tests on 56 compounds of Tl, Pb or Bi, HSE06 without spin–orbit coupling missed the measured gap by 0.5 eV on average, and was usually too wide.", "Coordinates of k are in the reciprocal axes of the conventional cell.", "The remaining notes are on the crystal's structure and ground state.", "Without spin–orbit coupling, the gap in r²SCAN of a compound of Pb, Bi or Po can be far wider than the real one, as it is in PbTe and Bi₂Te₃.", "With spin–orbit coupling a gap in r²SCAN is usually too narrow, so it needn't be nearer the real one than the gap without."], "caution": "Some of these results are doubtful; see the notes after them.", "structure": {"cell": {"a": 6.552, "b": 7.051, "c": 4.814}, "sites": [["Bi", "4c", 0.1368, 0.25, 0.0355], ["F", "4c", 0.4635, 0.25, 0.876], ["F", "8d", 0.1641, 0.5594, 0.8593]], "relaxed_in": "r²SCAN", "starting_structure": "a calculated one from the Materials Project"}, "values": {"refractive_index_at_long_wavelengths": 1.83, "electronic_permittivity": 3.35, "refractive_index_at_589_nm": 1.86, "refractive_index_at_589_nm_by_polarisation": {"along a": 1.89, "along b": 1.87, "along c": 1.83}, "birefringence_at_long_wavelengths": 0.052, "birefringence_at_589_nm": 0.051, "abbe_number": 39, "onset_of_direct_absorption_at_1_per_μm_eV": 6.28, "onset_above_band_gap_eV": 0.11, "onset_of_direct_absorption_at_10_per_μm_eV": 6.29, "direct_absorption_at_589_nm_per_μm": 0, "efficiency_of_an_ideal_solar_cell_0.5_μm_thick_by_direct_absorption_percent": 0.0}, "measured": ["Measured on BiF3 (phase not stated): refractive index 1.74 (at 589 nm).", "Measured on BiF3 (cubic, Fm-3m): refractive index 1.74 (at 589 nm)."], "ground_state": {"method": "r²SCAN", "program": "our DFT code", "energy_above_hull_meV_per_atom": 0, "magnetic_order": "none"}, "notes_on_the_results": {"notes": ["Every transition is moved up by 0.86 eV, which makes the least direct gap 6.28 eV, as in HSE06. The band gap in HSE06 is 6.17 eV, and without phonons nothing is absorbed between the two.", "The transition across r²SCAN's least direct gap, at a point near k = (0.21, 0, 0.22), is weak: its Kane energy 2|p|²/m is 0.85 eV, as a mean over polarisations (0.13 along a, 0.00 along b and 2.4 along c). The first transition at that point whose mean Kane energy is 1 eV or more lies 0.52 eV higher. But absorption is strong just above that gap, so the transition across the least direct gap doesn't describe the edge.", "Some polarisation reaches 1 per μm at 6.28 eV, and at 6.50 eV all of them do, a spread of 0.22 eV. By axis, it is first reached at 6.32 eV along a, 6.50 eV along b and 6.28 eV along c.", "Up to 13 eV, the mean ε₂, smoothed, has peaks of 5.0 at 7.0 eV and 5.1 at 8.9 eV.", "Spin–orbit coupling, which is left out, narrows the least direct gap by 1.14 eV, and may move the onsets by as much.", "The remaining notes are on the crystal's structure and ground state.", "Only estimates put some other structures of this formula higher, so one may still be lower. They rest partly on stored DFT results in ABINIT's r²SCAN and our DFT code's r²SCAN+D4, shifted by a fit to the scale of our DFT code's r²SCAN, and partly on structures that a learned potential relaxed, and DFT didn't."]}, "run_times": {"this_property": ["Our DFT code, HSE06 single point with band energies (16 atoms, 36 k-points, bands at 5 k-points): 74 s on 16 vCPUs (AMD EPYC).", "Our DFT code, r²SCAN single point with independent-particle optics, 2 runs (16 atoms, 72 k-points): 9 s (1 k-point for the optics, 31 empty bands) and 4.4 min (49 empty bands) on 4 vCPUs.", "Together these used 38 vCPU-minutes."]}}